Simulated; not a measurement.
{"what": "the Si 2p XPS line, atom by atom", "series": ["the Si 2p line in this stack, by the atom's bonds and depth, with typical atoms of the commonest and the most unlike bondings", "the core lines of SiO₂ on relaxed Si₀.₅Ge₀.₅(001) and of stacks of the same bonding, by the channel's share of Ge", "the Si 2p line of a film, from that of the Si₀.₇₅Ge₀.₂₅ beside it, by the film", "the Si 2p line of Si in each bonding at an interface, from that of the Si₀.₇₅Ge₀.₂₅ there, by the stack"], "stack": "SiO₂ on relaxed Si₀.₇₅Ge₀.₂₅(001)", "model": "The clean cell has 212 atoms and is 11.0 × 11.0 Å in the plane. It repeats 18 Å of Si₀.₇₅Ge₀.₂₅ and 12 Å of amorphous SiO₂, with no vacuum. In the plane the Si₀.₇₅Ge₀.₂₅ has r²SCAN's lattice constant (a = 5.495 Å). The alloy is ordered, but its atoms that bond to the film's anions are all Si, and those that bear H are Ge. Its band edges are those of a 16-atom cell of another order, which in r²SCAN lay within 0.06 eV (about 10% of the gap) of the mean of six random 64-atom ones. The film is one small, fully bonded network of about 2.3 g/cm³, which stands in for the glass. The channel's atoms with one, two and three bonds to O number 5, 2 and 1 at interface 1, and 4, 3 and 2 at interface 2. The cell has the bonds of a model of SiO₂ on relaxed Si₀.₅Ge₀.₅(001). That is one of 48 networks that were annealed by switching bonds under a model of springs, with four H atoms on chosen sorts of site. The learned potential PET-MAD relaxed the lowest, and r²SCAN chose among eight for a low energy, a clean gap, a small field in the channel and a usual density. The cell was aged until 47 anneals and pushes with PET-MAD proposed nothing that r²SCAN put 0.01 eV lower. r²SCAN then relaxed its atoms and its period. A real interface has many local structures, and this is only one. The alloy's order has two planes of pure Si and two of half Ge in turn, which a trend with depth will follow.", "method": "XPS binding energies by ΔSCF in VASP 6.6.1, with plane waves to 420 eV and PAW potentials, in the screened hybrid HSE06, the meta-GGA r²SCAN and the GGA PBEsol, each self-consistent. A binding energy is the total energy with one core electron taken from one atom, less the ground state's, with the atoms held. The valence electrons relax about the hole. The hole is spherical and has no spin, and the other core electrons are frozen, so there are no multiplets, spin–orbit splittings, satellites or widths. The structures were relaxed beforehand in our DFT code's HSE06. The runs have the one k-point (¼, ¼, ¼). The electron leaves the cell, and the hole's periodic images are removed by this study's own solution of Komsa and Pasquarello's model, with the layers' calculated optical permittivities. That leaves a lone hole at its nearest interface, with the thick layer on each side going on for ever, and with any layer of under 8.5 Å between them as it is. No layer has free carriers. The PAW files are Ge_d_GW, H, O and Si_GW. VASP's warning from BRMIX comes once, as a charged cell's run starts from neutral atoms' densities, and is harmless there. Where mixing didn't settle, a run went on by direct minimisation, and any error from FEXCP is that first try's.", "known_errors": "Against measurements, this study's HSE06 values (r²SCAN's at metals) were off on average by 0.32 eV (28.4%) in 55 shifts of atoms at interfaces or defects (with the right sign in 50 of the 51 of 0.3 eV or more), 0.33 eV (12.1%) in 16 shifts between layers (with the right sign in 16 of the 16 of 0.3 eV or more) and 0.42 eV (42% of a typical shift of 1 eV) in 38 lines counted from another element's or from a metal's Fermi level. Our marks are 25% with nine right signs in ten for each of the first two groups, and 0.5 eV for the third. By those, the first misses. Without GeO₂'s values, whose miss led us to change Ge's PAW file, the first group was 0.29 eV (26.6%) off, and the first misses. 49 more measured values have no calculated one. A measured peak's assignment to a bonding is itself often inferred, and some were measured on another shell, as Ga's and Ge's 3d. Of the shifts in the first two groups, Si's 36 were 0.20 eV (10.8%) off. As a test of the frozen core, HSE06's shifts between gas molecules were set against all-electron ΔSCF in PySCF: Si 2p was, on average over 5 shifts, 0.26 eV (12%) too large. In r²SCAN, a cell of twice the area moved six shifts in three clean stacks by up to 0.04 eV (4% of a shift of 1 eV), and a 4 × 4 mesh of k-points by up to 0.01. A shift between two layers includes this model's interface dipole. Its error can only be judged from the band offsets, which have the functional's own error too.", "conventions": "A shift is positive where the binding energy is higher, and counts from a layer's mean line in the clean stack: Si 2p from that of the Si₀.₇₅Ge₀.₂₅. A mean line is that of the layer's regular inner atoms, with their mean initial state and the mean screening of up to three of them. A shift's initial-state part is that of the core's Kohn–Sham level in the ground state, and its final-state part is the rest, which comes from how the hole is screened. Each binding energy is calculated as a difference from the same line in a gas, and put on an absolute scale by the measured Si 2p at 107.3 eV in SiH₄ (as given in Ozaki, arXiv:1607.05544, 2016). A shift uses no measured value. The valence edge of Si₀.₇₅Ge₀.₂₅ is its bulk's, at the layer's middle in the clean stack, in each functional's own bands, and a crystal's includes spin–orbit coupling. Its distance from this cell's last filled level is our DFT code's, with r²SCAN's for PBEsol. A measurement from the Fermi level is higher by that level's height over the edge. An IAO charge is an atom's charge in our DFT code's intrinsic atomic orbitals, in HSE06, without the hole. Atoms keep their numbers in the clean stack. A depth counts from the plane that divides two layers, which an interface's own atoms can lie on either side of. Both interfaces are relaxed Si₀.₇₅Ge₀.₂₅(001) under SiO₂.", "mean_lines": [{"line": "Si 2p", "layer": "Si₀.₇₅Ge₀.₂₅", "inner_atoms": 56, "of_which_a_hole_counts_in_the_mean": 1, "shift_eV": "the zero", "Si 2p binding energy from the valence edge of Si₀.₇₅Ge₀.₂₅, eV": {"HSE06": 99.39, "r²SCAN": 99.51, "PBEsol": 99.82}, "standard_deviation_of_their_initial_state_shifts_in_PBEsol_eV": 0.07, "slope_of_the_layer's_initial_state_shifts_along_z_in_PBEsol_eV_per_nm": 0.02, "part of the line that is screening by the other layers, in the continuum model, eV": 0.02}, {"line": "Si 2p", "layer": "amorphous SiO₂", "inner_atoms": 17, "of_which_a_hole_counts_in_the_mean": 3, "shift_eV": {"HSE06": 4.23, "r²SCAN": 4.34, "PBEsol": 3.95}, "Si 2p binding energy from the valence edge of Si₀.₇₅Ge₀.₂₅, eV": {"HSE06": 103.62, "r²SCAN": 103.84, "PBEsol": 103.76}, "standard_deviation_of_their_initial_state_shifts_in_PBEsol_eV": 0.19, "slope_of_the_layer's_initial_state_shifts_along_z_in_PBEsol_eV_per_nm": -0.06, "part of the line that is screening by the other layers, in the continuum model, eV": -0.21}], "atoms_with_a_hole": [{"atom": "Si97", "place": "1.3 Å into the Si₀.₇₅Ge₀.₂₅ from interface 1", "bonds_angstrom": {"O195": 1.678, "Ge89": 2.378, "Ge100": 2.409, "Si90": 2.422}, "iao_charge": 0.59, "Si 2p shift, eV": {"HSE06": 0.9, "r²SCAN": 0.92, "PBEsol": 0.82}, "parts_of_PBEsol's_shift_eV": {"initial_state": 0.6, "final_state": 0.22}}, {"atom": "Si98", "place": "1.0 Å into the Si₀.₇₅Ge₀.₂₅ from interface 1", "bonds_angstrom": {"O189": 1.67, "Si128": 2.364, "Si90": 2.374, "Ge95": 2.398}, "iao_charge": 0.5, "Si 2p shift, eV": {"HSE06": 0.94, "r²SCAN": 0.94, "PBEsol": 0.83}, "parts_of_PBEsol's_shift_eV": {"initial_state": 0.48, "final_state": 0.35}}, {"atom": "Si103", "place": "1.0 Å into the Si₀.₇₅Ge₀.₂₅ from interface 1", "bonds_angstrom": {"O143": 1.621, "O201": 1.649, "Si96": 2.365, "Ge95": 2.432}, "iao_charge": 1.09, "Si 2p shift, eV": {"HSE06": 2.02, "r²SCAN": 2.05, "PBEsol": 1.82}, "parts_of_PBEsol's_shift_eV": {"initial_state": 1.19, "final_state": 0.63}}, {"atom": "Si128", "place": "0.2 Å into the amorphous SiO₂ from interface 1", "bonds_angstrom": {"O179": 1.618, "O183": 1.643, "Si101": 2.321, "Si98": 2.364}, "iao_charge": 0.97, "Si 2p shift, eV": {"HSE06": 1.62, "r²SCAN": 1.64, "PBEsol": 1.44}, "parts_of_PBEsol's_shift_eV": {"initial_state": 0.61, "final_state": 0.83}}, {"atom": "Si105", "place": "0.8 Å into the amorphous SiO₂ from interface 1", "bonds_angstrom": {"O143": 1.611, "O150": 1.625, "O209": 1.63, "Ge102": 2.396}, "iao_charge": 1.49, "Si 2p shift, eV": {"HSE06": 2.76, "r²SCAN": 2.83, "PBEsol": 2.53}, "parts_of_PBEsol's_shift_eV": {"initial_state": 1.31, "final_state": 1.22}}, {"atom": "Si140", "place": "5.6 Å into the amorphous SiO₂ from interface 1", "bonds_angstrom": {"O192": 1.6, "O167": 1.603, "O171": 1.609, "O206": 1.622}, "iao_charge": 1.85, "Si 2p shift, eV": {"HSE06": 4.13, "r²SCAN": 4.23, "PBEsol": 3.85}, "parts_of_PBEsol's_shift_eV": {"initial_state": 1.42, "final_state": 2.43}}, {"atom": "Si142", "place": "6.1 Å into the amorphous SiO₂ from interface 2", "bonds_angstrom": {"O204": 1.592, "O192": 1.599, "O147": 1.606, "O205": 1.613}, "iao_charge": 1.86, "Si 2p shift, eV": {"HSE06": 4.12, "r²SCAN": 4.23, "PBEsol": 3.85}, "parts_of_PBEsol's_shift_eV": {"initial_state": 1.33, "final_state": 2.52}}, {"atom": "Si115", "place": "5.7 Å into the amorphous SiO₂ from interface 2", "bonds_angstrom": {"O146": 1.609, "O167": 1.611, "O181": 1.619, "O187": 1.628}, "iao_charge": 1.86, "Si 2p shift, eV": {"HSE06": 4.39, "r²SCAN": 4.49, "PBEsol": 4.11}, "parts_of_PBEsol's_shift_eV": {"initial_state": 1.67, "final_state": 2.44}}, {"atom": "Si126", "place": "1.4 Å into the amorphous SiO₂ from interface 2", "bonds_angstrom": {"O161": 1.608, "O148": 1.611, "O157": 1.632, "O180": 1.636}, "iao_charge": 1.8, "Si 2p shift, eV": {"HSE06": 3.44, "r²SCAN": 3.54, "PBEsol": 3.16}, "parts_of_PBEsol's_shift_eV": {"initial_state": 1.29, "final_state": 1.87}}, {"atom": "Si10", "place": "1.8 Å into the Si₀.₇₅Ge₀.₂₅ from interface 2", "bonds_angstrom": {"O110": 1.667, "Si1": 2.323, "Si18": 2.366, "Si19": 2.437}, "iao_charge": 0.49, "Si 2p shift, eV": {"HSE06": 0.9, "r²SCAN": 0.89, "PBEsol": 0.79}, "parts_of_PBEsol's_shift_eV": {"initial_state": 0.46, "final_state": 0.33}}, {"atom": "Si13", "place": "1.9 Å into the Si₀.₇₅Ge₀.₂₅ from interface 2", "bonds_angstrom": {"Si18": 2.351, "Si2": 2.359, "Si21": 2.383, "Ge5": 2.423}, "iao_charge": -0.03, "Si 2p shift, eV": {"HSE06": -0.01, "r²SCAN": 0.0, "PBEsol": -0.01}, "parts_of_PBEsol's_shift_eV": {"initial_state": -0.07, "final_state": 0.06}}, {"atom": "Si9", "place": "2.2 Å into the Si₀.₇₅Ge₀.₂₅ from interface 2", "bonds_angstrom": {"Si1": 2.273, "Si6": 2.317, "Si22": 2.318, "Si17": 2.371}, "iao_charge": -0.17, "Si 2p shift, eV": {"HSE06": -0.43, "r²SCAN": -0.44, "PBEsol": -0.41}, "parts_of_PBEsol's_shift_eV": {"initial_state": -0.6, "final_state": 0.19}}, {"atom": "Si52", "place": "8.8 Å into the Si₀.₇₅Ge₀.₂₅ from interface 2", "bonds_angstrom": {"Si60": 2.36, "Si44": 2.361, "Si47": 2.365, "Ge63": 2.391}, "iao_charge": 0.02, "Si 2p shift, eV": {"HSE06": 0.0, "r²SCAN": 0.0, "PBEsol": 0.0}, "parts_of_PBEsol's_shift_eV": {"initial_state": 0.0, "final_state": 0.0}}], "agreement_of_the_functionals_on_those_shifts": {"margin": 0.1, "all methods": {"on_each_atom's_sign": {"agree": 11, "disagree": 0, "too_close_to_tell": 2}, "on_each_pair's_order": {"agree": 73, "disagree": 0, "too_close_to_tell": 5}}, "r²SCAN against HSE06": {"on_each_atom's_sign": {"agree": 11, "disagree": 0, "too_close_to_tell": 2}, "on_each_pair's_order": {"agree": 73, "disagree": 0, "too_close_to_tell": 5}, "mean_difference": 0.0415, "mean_absolute_difference_as_percent_of_the_mean_size": 2.3, "mean_absolute_difference_in_changes_between_atoms_as_percent_of_their_mean_size": 2.7}, "PBEsol against HSE06": {"on_each_atom's_sign": {"agree": 11, "disagree": 0, "too_close_to_tell": 2}, "on_each_pair's_order": {"agree": 73, "disagree": 0, "too_close_to_tell": 5}, "mean_difference": -0.154, "mean_absolute_difference_as_percent_of_the_mean_size": 8.0, "mean_absolute_difference_in_changes_between_atoms_as_percent_of_their_mean_size": 6.6}}, "PBEsol's initial-state shifts of all the Si atoms, with no hole": [{"layer": "Si₀.₇₅Ge₀.₂₅", "bonded_to": "two Ge, one O and one Si", "atoms": 1, "mean_eV": 0.6}, {"layer": "Si₀.₇₅Ge₀.₂₅", "bonded_to": "three O and one Ge", "atoms": 3, "mean_eV": 1.2, "range_eV": [0.94, 1.36]}, {"layer": "Si₀.₇₅Ge₀.₂₅", "bonded_to": "two O, one Ge and one Si", "atoms": 1, "mean_eV": 1.19}, {"layer": "Si₀.₇₅Ge₀.₂₅", "bonded_to": "two Si, one Ge and one O", "atoms": 4, "mean_eV": 0.5, "range_eV": [0.4, 0.65]}, {"layer": "Si₀.₇₅Ge₀.₂₅", "bonded_to": "three Si and one Ge", "atoms": 62, "mean_eV": -0.01, "range_eV": [-0.26, 0.19]}, {"layer": "Si₀.₇₅Ge₀.₂₅", "bonded_to": "two O and two Si", "atoms": 4, "mean_eV": 0.6, "range_eV": [0.49, 0.69]}, {"layer": "Si₀.₇₅Ge₀.₂₅", "bonded_to": "three Si and one O", "atoms": 4, "mean_eV": 0.49, "range_eV": [0.33, 0.63]}, {"layer": "Si₀.₇₅Ge₀.₂₅", "bonded_to": "four Si", "atoms": 4, "mean_eV": -0.42, "range_eV": [-0.68, -0.13]}, {"layer": "amorphous SiO₂", "bonded_to": "four O", "atoms": 29, "mean_eV": 1.42, "range_eV": [1.14, 1.86]}], "median minutes for one hole on 32 CPUs, with each functional starting from the last one's orbitals": {"PBEsol": 3.6, "r²SCAN": 4.2, "HSE06": 20.1}, "run_times": ["single points of the ground state in VASP, in PBEsol, then r²SCAN, then HSE06 (212 atoms): 1,857 s on 32 vCPUs (AMD EPYC).", "single points with a core hole in VASP, in PBEsol, then r²SCAN, then HSE06, 13 runs (212 atoms): 1,194 to 3,070 s each on 32 vCPUs (AMD EPYC, Intel Xeon)."]}